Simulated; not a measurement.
{"material": "amorphous Al₅₂Ti₃₉Ba₉ oxide", "family": "amorphous high-κ oxides", "design": {"base": "Al", "second": "Ti", "second_percent": 39, "third": "Ba", "third_percent": 9, "fourth": null, "fourth_percent": 0, "nitrogen": 0}, "nominal_atomic_percent": {"Al": 19.62, "Ba": 3.4, "O": 62.26, "Ti": 14.72}, "method": "One cell of this glass, which learned potentials quenched from the melt and DFT then relaxed. One cell's values scatter about the glass's. Springs kept the hot anions from pairing. So fast a quench leaves more disorder than a real glass has, and the composition may really crystallise or unmix. VASP then calculated the cells in r²SCAN+rVV10 at one k-point, without spin. A cell counts as relaxed if no force is over 0.15 eV/Å. A learned potential proposes how the ions follow a strain or a field, and directions in which it slides are pinned. That can leave one cell's modulus a fifth too high. The moduli are Voigt's averages, an upper bound. Neighbours are counted within 1.32 times the cation's usual distance to its three nearest anions, and their means are over the cations. The mean bond length averages each kind of bond's median. The formation energy is from the elements' crystals and molecules, whose runs had their own cutoff and k-meshes, with no correction. The electrons' responses are plain r²SCAN's. The spectrum is of independent electrons on a finer mesh, with the empty bands raised by HSE06's shift. Tauc's line is fitted where α is 30,000 to 200,000 per cm, and no gap is given where it ends well below the cells' lowest transitions. The index is at 633 nm, from ε∞ in a finite field, with that spectrum's dispersion.", "check_against_measurements": {"summary": "Against measurements on dense films and bulk glasses of oxides and oxynitrides, this method's mean error, and its root-mean-square error in a change, were: density 1% low and 5% (45 cases); Young's modulus 18% low and 21% (29 cases); index 1% high and 3% (34 cases); dielectric constant κ 3% low and 37% (76 cases); Tauc gap 13% low and 23% (31 cases, and 1 with no value). Over amorphous materials of all sorts, they were 1% high and 2% for 50 bond lengths, and 1% high and 13% for 53 coordination numbers. No formation energy or thermal conductivity was compared.", "properties": {"density": {"bar": "met", "least_change_taken_as_resolved": "12%"}, "Young's modulus": {"bar": "missed, with an error in a change of 21% (23% among films), against a bar of 11% and 64% for predicting no change", "least_change_taken_as_resolved": "26%"}, "refractive index": {"bar": "missed, with an error in a change of 4.1% among films, against a bar of 3.5% and 19% for predicting no change", "least_change_taken_as_resolved": "7%"}, "dielectric constant κ": {"bar": "missed, with an error in a change of 37% (45% among films), against a bar of 15% and 90% for predicting no change", "least_change_taken_as_resolved": "57%"}, "Tauc gap": {"bar": "missed, with an error in a change of 23%, against a bar of 9% and 39% for predicting no change", "least_change_taken_as_resolved": "26%"}, "mean bond length": {"bar": "missed, with an error in a change of 2.7% among films, against a bar of 2% and 22% for predicting no change", "least_change_taken_as_resolved": "4%"}, "mean coordination number": {"bar": "missed, with an error in a change of 13% (15% among films), against a bar of 10% and 69% for predicting no change", "least_change_taken_as_resolved": "17%"}}}, "atoms_in_the_cell": {"Al": 20, "Ba": 4, "O": 64, "Ti": 15}, "density_g_per_cm3": 3.719, "youngs_modulus_gpa": 113.482, "mean_coordination": 5.333, "mean_bond_length_angstrom": 2.041, "formation_energy_ev_per_atom": -3.288, "static_dielectric_constant": 13.972, "refractive_index": 1.928, "tauc_gap_ev": 4.569, "bulk_modulus_gpa": 91.044, "shear_modulus_gpa": 43.909, "electronic_dielectric_constant": 3.586, "hse06_gap_between_levels_at_gamma_ev": 4.665, "failures": [], "structure_from_the_learned_potential": {"cubic_cell_side_angstrom": 10.79, "positions_angstrom": {"Al": [[7.916, 6.828, 1.205], [8.459, 8.049, 6.238], [5.291, 7.308, 3.028], [4.495, 4.782, 3.674], [9.714, 6.203, 3.987], [5.828, 2.424, 1.962], [8.425, 4.201, 2.375], [4.577, 5.383, 8.868], [4.522, 6.486, 5.944], [2.471, 8.84, 5.755], [9.659, 7.583, 9.301], [0.26, 3.515, 0.864], [8.377, 8.913, 3.354], [2.006, 5.785, 2.703], [2.74, 4.214, 0.115], [5.526, 9.25, 6.039], [1.944, 3.348, 8.016], [5.716, 5.029, 0.723], [10.724, 4.786, 8.821], [7.732, 0.203, 5.254]], "Ba": [[2.801, 1.453, 4.173], [3.62, 8.181, 0.304], [10.653, 10.657, 6.781], [7.577, 4.449, 6.296]], "O": [[0.473, 1.888, 0.092], [7.06, 0.24, 9.543], [4.143, 8.231, 5.728], [5.212, 5.432, 7.146], [1.547, 4.615, 1.405], [0.503, 3.074, 5.195], [8.591, 1.782, 5.334], [0.346, 6.601, 8.993], [8.831, 5.98, 2.454], [3.757, 6.24, 2.7], [3.384, 6.799, 8.637], [3.07, 2.549, 0.597], [7.55, 2.504, 2.489], [5.219, 9.926, 7.673], [8.93, 6.588, 5.499], [5.422, 6.17, 4.461], [8.678, 6.567, 10.407], [2.041, 10.379, 10.5], [8.058, 2.77, 9.453], [6.019, 10.08, 1.11], [4.376, 8.935, 2.836], [6.684, 8.376, 3.551], [1.013, 4.943, 7.253], [2.791, 6.059, 5.965], [6.752, 8.198, 6.696], [9.048, 8.448, 7.857], [2.227, 1.57, 8.415], [9.945, 4.119, 10.412], [5.008, 1.11, 2.784], [4.393, 0.889, 9.478], [6.084, 6.713, 1.448], [0.434, 10.096, 1.807], [0.67, 5.729, 4.018], [5.827, 2.631, 0.213], [10.729, 2.928, 8.15], [2.742, 4.289, 3.837], [7.855, 10.707, 3.168], [5.049, 3.698, 5.037], [10.281, 1.081, 3.453], [8.924, 4.314, 4.153], [8.289, 8.563, 1.529], [6.001, 10.521, 4.945], [1.313, 8.116, 6.852], [1.545, 4.192, 9.618], [5.995, 2.764, 7.833], [8.995, 0.393, 0.649], [2.655, 3.252, 6.302], [1.725, 9.333, 4.28], [7.504, 4.657, 0.92], [6.249, 5.203, 9.63], [10.135, 0.41, 9.12], [1.574, 7.392, 1.956], [3.681, 3.891, 8.443], [9.963, 8.01, 3.475], [4.081, 5.307, 10.739], [7.81, 10.781, 7.051], [2.604, 10.387, 6.572], [5.265, 4.072, 2.256], [9.007, 5.164, 8.291], [4.399, 1.476, 6.385], [9.902, 3.165, 2.158], [7.212, 8.59, 9.801], [8.714, 9.441, 5.122], [10.347, 8.87, 10.291]], "Ti": [[5.689, 10.145, 2.962], [8.08, 4.793, 9.811], [0.756, 8.702, 2.86], [7.558, 9.801, 0.285], [1.674, 4.627, 5.341], [4.568, 3.361, 6.742], [3.799, 0.459, 7.647], [7.105, 9.621, 8.203], [1.795, 6.646, 7.745], [9.86, 2.144, 9.502], [8.916, 1.179, 2.267], [0.134, 10.433, 10.782], [2.714, 1.268, 10.188], [9.833, 2.689, 4.332], [6.29, 1.92, 9.436]]}}, "structure_relaxed_by_dft": {"cubic_cell_side_angstrom": 10.813, "positions_angstrom": {"Al": [[7.937, 6.864, 1.204], [8.49, 8.066, 6.25], [5.305, 7.321, 3.03], [4.498, 4.789, 3.677], [9.724, 6.21, 3.985], [5.832, 2.422, 1.967], [8.426, 4.205, 2.376], [4.585, 5.397, 8.892], [4.511, 6.503, 5.957], [2.479, 8.867, 5.776], [9.68, 7.605, 9.321], [0.237, 3.524, 0.873], [8.392, 8.936, 3.36], [2.007, 5.775, 2.716], [2.734, 4.231, 0.108], [5.541, 9.265, 6.056], [1.961, 3.357, 8.032], [5.726, 5.047, 0.725], [10.747, 4.797, 8.837], [7.745, 0.203, 5.251]], "Ba": [[2.836, 1.45, 4.256], [3.572, 8.168, 0.337], [10.675, 10.703, 6.794], [7.591, 4.475, 6.298]], "O": [[0.451, 1.899, 0.109], [7.099, 0.247, 9.558], [4.149, 8.252, 5.767], [5.207, 5.451, 7.162], [1.539, 4.614, 1.402], [0.509, 3.061, 5.211], [8.6, 1.787, 5.314], [0.331, 6.608, 8.999], [8.834, 5.986, 2.45], [3.766, 6.244, 2.684], [3.38, 6.799, 8.659], [3.09, 2.566, 0.565], [7.558, 2.508, 2.49], [5.246, 9.958, 7.683], [8.954, 6.603, 5.506], [5.41, 6.186, 4.471], [8.69, 6.586, 10.425], [2.038, 10.41, 10.5], [8.086, 2.773, 9.496], [6.047, 10.097, 1.121], [4.391, 8.94, 2.843], [6.699, 8.392, 3.55], [1.001, 4.954, 7.255], [2.78, 6.081, 5.98], [6.782, 8.228, 6.707], [9.073, 8.47, 7.873], [2.25, 1.581, 8.425], [9.971, 4.146, 10.432], [5.017, 1.107, 2.79], [4.421, 0.881, 9.489], [6.11, 6.723, 1.451], [0.44, 10.098, 1.816], [0.658, 5.721, 4.028], [5.847, 2.603, 0.213], [10.76, 2.933, 8.172], [2.741, 4.314, 3.852], [7.865, 10.736, 3.194], [5.048, 3.703, 5.042], [10.306, 1.087, 3.45], [8.942, 4.325, 4.153], [8.307, 8.591, 1.534], [6.008, 10.538, 4.96], [1.336, 8.165, 6.908], [1.553, 4.211, 9.621], [6.031, 2.802, 7.853], [9.017, 0.367, 0.67], [2.668, 3.275, 6.319], [1.72, 9.317, 4.293], [7.515, 4.645, 0.908], [6.253, 5.222, 9.658], [10.171, 0.416, 9.155], [1.558, 7.381, 1.974], [3.699, 3.898, 8.458], [9.969, 8.016, 3.477], [4.086, 5.314, 10.759], [7.839, 0.009, 7.06], [2.621, 10.441, 6.543], [5.281, 4.078, 2.257], [9.021, 5.156, 8.313], [4.424, 1.491, 6.429], [9.905, 3.17, 2.17], [7.243, 8.62, 9.808], [8.729, 9.46, 5.132], [10.366, 8.887, 10.316]], "Ti": [[5.704, 10.162, 2.97], [8.092, 4.812, 9.836], [0.747, 8.7, 2.873], [7.579, 9.827, 0.277], [1.658, 4.63, 5.362], [4.591, 3.383, 6.768], [3.817, 0.455, 7.664], [7.138, 9.65, 8.209], [1.799, 6.664, 7.755], [9.889, 2.145, 9.525], [8.934, 1.182, 2.276], [0.145, 10.45, 0.003], [2.755, 1.272, 10.194], [9.853, 2.699, 4.334], [6.333, 1.929, 9.45]]}}, "run_times": ["melt and quench on the learned potential PET-MAD-S 1.6 (with VASP's single points, to correct its pressure), 6 runs (101 to 103 atoms): 3,807 to 7,439 s each on 4 vCPUs (AMD EPYC, Intel Xeon).", "r²SCAN+rVV10 relaxation in VASP, 6 runs (101 to 103 atoms): 362 to 1,923 s each on 16 vCPUs (AMD EPYC, Intel Xeon).", "r²SCAN response to a field in VASP, 4 runs (101 to 103 atoms): 904 to 2,877 s each on 16 vCPUs (AMD EPYC, Intel Xeon).", "r²SCAN+rVV10 force constants in VASP, 4 runs (101 to 103 atoms): 826 to 1,827 s each on 16 vCPUs (AMD EPYC).", "r²SCAN+rVV10 elastic constants in VASP, 6 runs (101 to 103 atoms): 1,004 to 1,620 s each on 16 vCPUs (AMD EPYC, Intel Xeon).", "HSE06 levels in VASP, 4 runs (101 to 103 atoms): 239 to 365 s each on 16 vCPUs (AMD EPYC).", "r²SCAN optical spectrum in VASP, 4 runs (101 to 103 atoms): 609 to 1,154 s each on 16 vCPUs (AMD EPYC, Intel Xeon)."]}